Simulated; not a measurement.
{"formula": "(O2)AuF6", "space_group": "P-1", "property": "Mössbauer parameters", "of": {"nucleus": "197Au"}, "method": {"name": "r²SCAN+rVV10", "program": "dft", "known_error": "Those of linear gold(I) were 11 to 38% too small, and those of square-planar gold(III) up to 1.9 mm/s off, most of all where the measured one is near zero. These runs use the DFT code's usual PAW data, as the ground state did."}, "notes": ["The hyperfine field rests on the calculated magnetic order, leaves out its orbital and dipolar parts, which can be as large, and isn't given as a value. It has hardly been tested at this nucleus, and may be several times off.", "Spin–orbit coupling is left out, which can move the gradients at and beside Au. In our tests it moved some heavy elements' by next to nothing, and Bi's in Bi₂Se₃ by over half.", "The gradients are those of the magnetic state, whose order, uneven filling of the orbitals or slight distortion can give a site a gradient or an asymmetry that the structure's symmetry forbids.", "The remaining notes are on the crystal's structure and ground state.", "r²SCAN+rVV10 can choose the wrong magnetic order, or give one to a crystal that really has none."], "caution": "The crystal's structure or ground state is in some doubt; see the notes after the results.", "values": {"sites": {"Au": {"isomer_shift_mm_per_s": null, "quadrupole_splitting_mm_per_s": -0.79, "Vzz_1e21_V_per_m2": -7.37, "asymmetry": 0.25, "Vzz_axis": "towards a neighbouring F", "contact_hyperfine_field_T": null}}}, "structure": {"cell": {"a": 4.805, "b": 4.874, "c": 5.054, "alpha": 87.35, "beta": 79.67, "gamma": 76.44}, "sites": [["Au", "1a", 0, 0, 0], ["O", "2i", 0.3986, 0.491, 0.4614], ["F", "2i", 0.0601, 0.3057, 0.1867], ["F", "2i", 0.2128, 0.0976, 0.6669], ["F", "2i", 0.3528, 0.7671, 0.0817]], "relaxed_in": "r²SCAN+rVV10", "starting_structure": "a calculated one from the Materials Project"}, "ground_state": {"method": "r²SCAN+rVV10", "program": "dft", "energy_above_hull_meV_per_atom": 5, "magnetic_order": "ferromagnetic", "kind_of_order_is_decided_in_this_method": false}, "notes_on_the_results": {"notes": ["The parameters are for atoms at rest. Velocities are for the γ ray of 77.3 keV. The splitting has the sign of eQVzz, for the ground level's tabulated quadrupole moment Q of +547 mb (Stone, IAEA, INDC(NDS)-0833, 2021).", "At Au the isomer shift comes out as +0.79 mm/s.", "At Au the calculation gives a contact hyperfine field of +1.7 T, counted as positive along the crystal's net spin moment.", "By Löwdin's projections in the DFT code, Au's d orbitals hold 8.21 electrons, and dxy + dx²−y² − (dxz + dyz)/2 − dz² is −0.02, with z along the axis of Vzz. These counts move charge from anions to cations, so they compare only between sites with like neighbours, and to about 0.03 electron. A positive imbalance makes Vzz more positive, but uneven p orbitals, which aren't counted, often outweigh it.", "The isomer shift is against a source in Pt, from the density at the nucleus by a straight line that is fitted to the measured shifts of 12 sites. It misses those by nearly a fifth of their range, so the shift isn't given as a value.", "The remaining notes are on the crystal's structure and ground state.", "Started from a learned potential's guess instead, DFT relaxes the crystal into another form, with space group P-1 and 12.65 Å³ per atom, which is 5 meV per atom lower.", "The crystal lies 5 meV per atom above another structure of this formula, one from the Materials Project in space group P-1 too, with much the same sites.", "The magnetic order is undecided, since the lowest states are too close to rank with confidence.", "The gap depends on the order: in r²SCAN+rVV10 and on the same k-points, another state, with opposed spins and no net moment, has a gap that is 0.06 eV wider.", "In r²SCAN+rVV10, a gap as narrow as this crystal's is often half the real one, or less."]}, "run_times": {"this_property": ["r²SCAN+rVV10 single point with electric field gradients (9 atoms, 384 k-points, spin-polarised): 45 s on 4 vCPUs (Intel Xeon).", "r²SCAN+rVV10 single point (9 atoms, 384 k-points, spin-polarised): 33 s on 16 vCPUs (AMD EPYC).", "Together these used 12 vCPU-minutes."]}}